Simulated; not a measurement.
{"material": "amorphous Zn₆₅Mg₂₁Ga₇W₇ oxide", "nominal_atomic_percent": {"Ga": 3.22, "Mg": 9.66, "O": 54.02, "W": 3.22, "Zn": 29.89}, "how_its_cells_were_made": "The learned potential PET-MAD-S 1.6 cooled 6 melts of about 100 atoms (starting temperature 2300 to 2800 K) at 52 to 61 K/ps, with its pressure corrected to DFT's, to 45% of their starting temperature, and then to 300 K in a few ps. VASP, in r²SCAN+rVV10 without spin, then relaxed each glass's atoms and volume at 0 K. Springs kept the hot anions from pairing. So fast a quench leaves more disorder than a real glass has, and the composition may really crystallise or unmix.", "cell": "Number 3 of 6. One cell's values scatter about the glass's.", "atoms_in_the_cell": {"Ga": 4, "Mg": 10, "O": 55, "W": 3, "Zn": 30}, "structure": {"method": "A learned potential's quench, last relaxed in r²SCAN+rVV10 by our DFT code.", "cubic_cell_side_angstrom": 10.851, "positions_angstrom": {"Ga": [[4.39, 6.76, 0.8], [7.54, 9.84, 1.37], [4.96, 5.87, 8.84], [2.11, 8.57, 10.6]], "Mg": [[0.57, 5.2, 6.52], [10.77, 0.65, 5.15], [9.06, 6.31, 4.99], [5.27, 2.08, 2.93], [9.51, 3.79, 10.73], [3.99, 3.61, 0.32], [7.91, 6.47, 10.51], [5.64, 10.32, 4.01], [9.81, 8.69, 0.08], [5.99, 1.36, 10.46]], "O": [[10.06, 2.7, 1.61], [1.67, 0.73, 8.6], [4.45, 6.96, 7.48], [6.19, 4.63, 8.2], [1.64, 5.16, 2.16], [10.33, 1.54, 6.94], [1.34, 0.43, 1.91], [2.81, 6.85, 10.67], [4.24, 5.94, 4.43], [7.34, 10.21, 3.12], [9.48, 5.09, 6.6], [9.45, 9.55, 9.03], [0.17, 6.65, 5.1], [5.53, 2.57, 1.0], [10.29, 2.02, 9.78], [9.08, 1.83, 4.34], [3.23, 10.08, 10.53], [8.14, 7.39, 3.43], [2.28, 8.89, 4.2], [4.64, 5.1, 1.5], [4.34, 0.27, 2.8], [7.78, 0.47, 6.37], [5.88, 1.3, 4.75], [7.75, 8.34, 0.31], [0.51, 4.65, 10.48], [8.71, 4.22, 8.96], [2.4, 2.58, 0.23], [4.37, 8.13, 1.99], [3.56, 2.94, 3.32], [10.37, 10.23, 3.64], [7.98, 6.74, 8.43], [0.56, 9.93, 6.24], [1.33, 8.53, 8.98], [3.86, 4.46, 9.37], [3.46, 9.6, 7.17], [1.97, 6.05, 7.54], [7.1, 5.79, 5.82], [1.74, 4.42, 5.16], [6.05, 10.37, 0.33], [8.53, 8.29, 5.82], [6.82, 3.41, 3.58], [9.59, 5.03, 3.52], [9.21, 10.53, 0.85], [5.33, 8.69, 4.96], [4.91, 1.35, 8.69], [4.35, 3.73, 6.2], [0.82, 8.55, 1.04], [5.67, 6.87, 10.24], [1.16, 3.59, 7.86], [7.55, 1.44, 9.39], [7.46, 3.21, 6.45], [9.77, 6.76, 0.46], [7.99, 4.86, 0.86], [6.47, 9.39, 8.13], [1.92, 1.16, 4.98]], "W": [[0.45, 2.03, 8.31], [7.96, 5.1, 7.62], [7.53, 1.87, 5.3]], "Zn": [[8.78, 9.19, 4.04], [1.15, 9.47, 2.7], [4.78, 3.16, 7.98], [8.85, 3.4, 2.98], [2.22, 0.77, 0.25], [3.35, 4.84, 3.07], [8.91, 6.23, 2.12], [6.68, 0.49, 8.02], [5.19, 8.66, 6.88], [3.3, 5.49, 6.15], [2.49, 10.29, 5.66], [2.65, 7.81, 7.79], [6.81, 7.51, 4.88], [8.99, 0.42, 9.9], [0.77, 6.29, 0.75], [1.02, 3.49, 1.19], [3.55, 10.85, 8.62], [5.78, 4.6, 5.02], [2.87, 2.86, 5.22], [6.43, 4.2, 1.63], [6.31, 8.79, 9.94], [4.42, 9.94, 1.33], [1.94, 5.04, 9.25], [8.33, 8.7, 7.63], [3.87, 7.78, 3.88], [0.64, 5.23, 3.79], [2.63, 1.23, 3.1], [10.23, 0.79, 2.09], [0.21, 9.69, 8.04], [0.57, 8.38, 5.22]]}}, "density": {"method": "The volume that VASP's r²SCAN+rVV10 gave after the learned potential's quench.", "known_error": "It was 4% from the measured density (root mean square) in 45 oxide glasses and dense films.", "g_per_cm3": 5.09}, "thermal_conductivity": {"method": "Calculated by the harmonic theory of Allen and Feldman, in r²SCAN+rVV10 without spin, by our plane-wave PAW DFT code. That relaxed the cell's atoms again at its volume, to 0.003 eV/Å, and found its force constants by perturbation theory, at 500 eV and Γ. They were interpolated to 4×4×4 wavevectors, with the long-ranged forces of the Born charges. A mode's diffusivity sums its couplings to the others by the heat flux, and we gave that sum's delta function a Gaussian's standard deviation of 1 meV, which is four spacings of the lower half of the modes. The modes have Bose–Einstein statistics, and the structure is frozen at every temperature. Anharmonicity, the long free paths of sound waves, any electrons' heat and a film's interfaces are left out.", "known_error": "It usually reads low, and it failed its check on films. For about 55 bulk oxide glasses at room temperature, it gave a median 0.8 of the measured value, and 0.65 to 1.1 for eight in ten. About a quarter of those were measured as diffusivities, which we multiplied by our own heat capacities. For 19 oxide and nitride films the median was 0.8 too, but that range was 0.5 to 1.6, and it predicted the changes between one laboratory's films no better than assuming none. In–Zn and In–Ga–Zn oxides read 0.45 to 0.75, and no oxide of Hf or Zr could be checked. Other temperatures are nearly unchecked, and the cold values can be much lower still, as Si₃N₄'s was at 100 K.", "at_300_k_w_per_m_k": 0.713, "along_x_y_and_z_at_300_k_w_per_m_k": [0.673, 0.732, 0.735], "by_temperature_w_per_m_k": {"100 K": 0.42, "150 K": 0.543, "200 K": 0.623, "250 K": 0.677, "300 K": 0.713, "400 K": 0.757, "500 K": 0.781, "600 K": 0.795}}, "dielectric_response": {"method": "Perturbation theory in r²SCAN+rVV10 by our DFT code, on a shifted 2×2×2 mesh, with the ions' part from the harmonic modes at Γ. One soft mode can dominate that part in a cell.", "known_error": "These weren't themselves checked against measurements. In 356 oxide cells both constants were a median 2% above those of a method in VASP, whose static constant erred by about 25% against measured oxides. That one was 1.6 to 1.8 times too high for five of nine films with much La or Zr, and only 0.4 to 0.6 of the four highest measured constants, those of Nb₂O₅, SrTa₂O₆, LaLuO₃ and a bismuth borate.", "electronic_dielectric_constant": 3.75, "static_dielectric_constant": 11.5, "mean_born_charges_e": {"Ga": 2.69, "Mg": 2.06, "O": -1.95, "W": 4.93, "Zn": 2.04}}, "run_times": ["r²SCAN+rVV10 relaxation, perturbation theory with a field and Allen–Feldman sums in our DFT code (102 atoms): 704 s on 16 vCPUs (AMD EPYC)."]}